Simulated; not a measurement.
{"formula": "BiIn2CrS6", "space_group": "P2_1/m", "property": "electric field gradients and quadrupole couplings", "method": {"name": "r²SCAN+rVV10", "program": "dft", "known_error": "In our tests on 74 crystals, none a known magnet or with a U, 83 quadrupole couplings lay typically 10% from the measured ones, but small ones can be far off, and in four salts with nearly degenerate d orbitals Fe's Mössbauer splittings were mostly 1.6 to 3 times too large."}, "notes": ["The gradients are for atoms at rest. Vzz is the tensor's principal value of largest size. A coupling is the size of eQVzz/h, for the isotope's tabulated quadrupole moment Q (Stone, IAEA, INDC(NDS)-0833, 2021, and for Bi arXiv:2503.19488). A site's number counts its element's sites in the structure's order. The gradients are calculated with harder PAW data than usual, which can change the gradients at elements other than Bi by about a tenth.", "Spin–orbit coupling is left out, which can move the gradients at and beside Bi and In. In our tests it moved some heavy elements' by next to nothing, and Bi's in Bi₂Se₃ by over half.", "The gradients are those of the magnetic state, whose order, uneven filling of the orbitals or slight distortion can give a site a gradient or an asymmetry that the structure's symmetry forbids. Where it makes a site's atoms differ, the largest is given. An NQR line leaves out the hyperfine field of that order, which would split it.", "The remaining notes are on the crystal's structure and ground state.", "Without a U, r²SCAN+rVV10 can turn an insulating sulfide or selenide with moments into a metal, as r²SCAN did GaV₄S₈ in our tests, though most such metals had no gap in HSE06 either.", "r²SCAN+rVV10 can give a metal moments that are too large, or that the real one lacks, and can choose the wrong order."], "caution": "The crystal's structure or ground state is in some doubt; see the notes after the results.", "values": {"sites": {"Bi": {"Vzz_1e21_V_per_m2": -22.4, "asymmetry": 0.76, "Vzz_axis": "at 55° to its shortest bond (to S)", "isotope": "209Bi", "quadrupole_coupling_size_MHz": 229, "highest_NQR_line_MHz": 36.3}, "In1": {"Vzz_1e21_V_per_m2": 1.97, "asymmetry": 0.42, "isotope": "115In", "quadrupole_coupling_size_MHz": 36.8, "highest_NQR_line_MHz": 6.05}, "In2": {"Vzz_1e21_V_per_m2": 5.09, "asymmetry": 0.44, "isotope": "115In", "quadrupole_coupling_size_MHz": 95.1, "highest_NQR_line_MHz": 15.6}, "Cr": {"Vzz_1e21_V_per_m2": 4.93, "asymmetry": 0.12, "isotope": "53Cr", "quadrupole_coupling_size_MHz": 17.9, "highest_NQR_line_MHz": 8.96}, "S1": {"Vzz_1e21_V_per_m2": -7.51, "asymmetry": 0.28, "isotope": "33S", "quadrupole_coupling_size_MHz": 12.6, "highest_NQR_line_MHz": 6.38}, "S2": {"Vzz_1e21_V_per_m2": 3.06, "asymmetry": 0.02, "isotope": "33S", "quadrupole_coupling_size_MHz": 5.13, "highest_NQR_line_MHz": 2.56}, "S3": {"Vzz_1e21_V_per_m2": -1.68, "asymmetry": 0.36, "isotope": "33S", "quadrupole_coupling_size_MHz": 2.82, "highest_NQR_line_MHz": 1.44}, "S4": {"Vzz_1e21_V_per_m2": -2.22, "asymmetry": 0.01, "isotope": "33S", "quadrupole_coupling_size_MHz": 3.72, "highest_NQR_line_MHz": 1.86}, "S5": {"Vzz_1e21_V_per_m2": -5.8, "asymmetry": 0.26, "isotope": "33S", "quadrupole_coupling_size_MHz": 9.74, "highest_NQR_line_MHz": 4.92}, "S6": {"Vzz_1e21_V_per_m2": 3.06, "asymmetry": 0.12, "isotope": "33S", "quadrupole_coupling_size_MHz": 5.14, "highest_NQR_line_MHz": 2.58}}}, "structure": {"cell": {"a": 11.129, "b": 3.828, "c": 12.235, "beta": 116.25}, "sites": [["Bi", "2e", 0.2022, 0.25, 0.11], ["In", "2e", 0.592, 0.25, 0.1431], ["In", "2e", 0.9671, 0.25, 0.7208], ["Cr", "2e", 0.2719, 0.25, 0.5935], ["S", "2e", 0.0718, 0.25, 0.4273], ["S", "2e", 0.2298, 0.25, 0.7616], ["S", "2e", 0.5887, 0.25, 0.9315], ["S", "2e", 0.6065, 0.25, 0.3695], ["S", "2e", 0.7347, 0.25, 0.723], ["S", "2e", 0.9605, 0.25, 0.1061]], "relaxed_in": "r²SCAN+rVV10", "starting_structure": "a calculated one from the Open Quantum Materials Database"}, "ground_state": {"method": "r²SCAN+rVV10", "program": "dft", "energy_above_hull_meV_per_atom": 128, "magnetic_order": "antiferromagnetic", "kind_of_order_is_decided_in_this_method": false}, "notes_on_the_results": {"notes": ["By Löwdin's projections, Bi's p orbital along the axis of Vzz holds 0.77 electrons, and the two across it 0.70 each on average. These counts move charge from anions to cations, so they compare only between sites with like neighbours, and to about 0.03 electron. In our tests an imbalance of under 0.2 electron followed the gradient poorly.", "At In1, In2, Cr, S1, S2, S3, S4, S5 and S6, a coarser mesh of k-points may change the gradient by up to a quarter, or by 0.04 × 10²¹ V/m² where it is small.", "The remaining notes are on the crystal's structure and ground state.", "Started from a learned potential's guess instead, DFT relaxes the crystal into another form, with space group P2_1/m and 23.88 Å³ per atom, which is 34 meV per atom lower, and which the energy above the hull doesn't count.", "The magnetic order is undecided, since the lowest states are too close to rank with confidence."]}, "run_times": {"this_property": ["r²SCAN+rVV10 single point with electric field gradients, 2 runs (40 atoms, spin-polarised, 800 eV cutoff): 8.4 min (72 k-points) and 21 min (108 k-points) on 16 vCPUs (AMD EPYC).", "r²SCAN+rVV10 single point (40 atoms, 96 k-points, spin-polarised): 3.2 min on 16 vCPUs (AMD EPYC).", "Together these used 8.7 vCPU-hours."]}}